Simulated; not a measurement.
{"formula": "Ca2Fe2CP2", "space_group": "C2/m", "property": "magnetic ground state among collinear orders", "method": {"name": "r²SCAN", "program": "dft", "known_error": "On metals of V to Ni other than oxides and halides in our tests, it told rightly whether a magnet has a net moment or is an antiferromagnet in 82 of 96, made strong magnets' net moments 14% too large on average, and gave moments to 13 of 22 that have no magnetic order. Its competing phases and elements may have used any of our builds. Put on one zero, their energies agreed within 0.13 meV per atom in nine of ten, but about one magnetic run in fifty ended in another state."}, "notes": ["The moments are spins alone, and a site's is that within a sphere whose radius is about 0.4 of its atom's shortest bond.", "r²SCAN puts the magnetic metals Cr, Fe and Co too low in energy beside many of their compounds, so one that has been made can seem unstable, most of all where that element is among its competing phases.", "Plain r²SCAN's moments in the antiferromagnetic metals that we tested were about right where the measured ones are large, but 1 to 2 μB too high where those are about 2 μB or less. Plain r²SCAN also gives moments, small or large, to many metals that have no magnetic order."], "caution": "Some of these results are doubtful; see the notes after them.", "values": {"magnetic_order": "antiferromagnetic", "kind_of_order_is_decided_in_this_method": true, "net_moment_μB_per_formula_unit": 0.0, "site_moments_μB": {"Fe": [1.56, -1.56]}, "list_of_orders": [{"order": "the ground state's order (spins opposed in half of the Fe–Fe pairs at 2.79 Å, all at 3.55 Å and all at 6.32 Å)", "energy_meV_per_magnetic_atom": -114}, {"order": "spins opposed in half of the Fe–Fe pairs at 2.79 Å, all at 3.55 Å and none at 6.32 Å", "energy_meV_per_magnetic_atom": -99}, {"order": "spins opposed in all of the Fe–Fe pairs at 2.79 Å, all at 3.55 Å and all at 6.32 Å", "energy_meV_per_magnetic_atom": -58}, {"order": "spins opposed in all of the Fe–Fe pairs at 2.79 Å, none at 3.55 Å and all at 6.32 Å (0.6 μB on Fe)", "energy_meV_per_magnetic_atom": -3.4}, {"order": "no moments", "energy_meV_per_magnetic_atom": 0}]}, "structure": {"cell": {"a": 10.726, "b": 3.792, "c": 6.737, "beta": 124.77}, "sites": [["Ca", "4i", 0.4411, 0, 0.6937], ["Fe", "4i", 0.1868, 0, 0.0703], ["C", "2a", 0, 0, 0], ["P", "4i", 0.1884, 0, 0.7387]], "relaxed_in": "r²SCAN", "starting_structure": "a calculated one from the Alexandria database"}, "ground_state": {"method": "r²SCAN", "program": "dft", "energy_above_hull_meV_per_atom": 83}, "notes_on_the_results": {"notes": ["By their coarse meshes of k-points, the list's energies can be several meV off.", "Spins are opposed in half of the Fe–Fe pairs at 2.79 Å and in all at 3.55 Å.", "This is the lowest state found from 28 collinear starts. The list's distances and energies, per Fe, are from rougher runs with fewer k-points, on one structure close to the final one. With the two compared states relaxed and with the full k-points, this state lies 69 meV per Fe below the state without moments.", "In its magnetic order, a distortion shifts atoms by up to 0.01 Å, which is averaged out in the structure that is given."]}}